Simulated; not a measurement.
{"formula": "TmRh3B", "space_group": "Pm-3m", "property": "plasma frequency and Fermi velocity", "method": {"name": "r²SCAN", "program": "Our DFT code and BoltzTraP2 26.3.1", "known_error": "In our tests on 28 metals, its plasma frequencies missed the measured ones by 13% in the median and were mostly too high, most of all in the magnets Fe and FeSn, at 1.7 and 2.6 times the measured."}, "notes": ["BoltzTraP2 interpolated the bands from 110 irreducible k-points. The sums over the Fermi surface are at 300 K, without spin–orbit coupling. The plasma frequency is Drude's, unscreened. All electrons are taken to have one mean free path λ, which isn't calculated. Correlations that make electrons heavier are left out.", "These are the figures of the magnetic order that is given, and can change much with that order.", "The remaining notes are on the crystal's structure and ground state.", "Tm is calculated as trivalent, with its 4f electrons held in the core, so their moment and levels are left out. Its PAW file is pslibrary's, regenerated with an added f projector that was set by agreement with VASP."], "caution": "The crystal's structure or ground state is in some doubt; see the notes after the results.", "values": {"plasma_frequency_eV": 3.55, "rms_fermi_velocity_1e5_m_per_s": 3.3, "resistivity_times_mean_free_path_1e-16_ohm_m2": 14.2, "spin_polarisation_of_current_percent": -25}, "structure": {"cell": {"a": 4.145}, "sites": [["Tm", "1a", 0, 0, 0], ["Rh", "3c", 0, 0.5, 0.5], ["B", "1b", 0.5, 0.5, 0.5]], "relaxed_in": "r²SCAN", "starting_structure": "a measured one from the Crystallography Open Database"}, "ground_state": {"method": "r²SCAN", "program": "our DFT code", "energy_above_hull_meV_per_atom": 0, "magnetic_order_without_4f_moments": "ferromagnetic", "kind_of_order_is_decided_in_this_method": false}, "notes_on_the_results": {"notes": ["The mean plasma frequency is 2.17 eV for the majority spin and 2.81 eV for the minority spin, which add in squares. In these sums the two spins have 0.34 and 0.29 states per eV and atom, with root-mean-square velocities of 2.75 and 3.83 × 10⁵ m/s. With one relaxation time, the current's spin polarisation is 25%, in favour of the minority spin.", "The remaining notes are on the crystal's structure and ground state.", "The magnetic order is undecided, since the lowest states are too close to rank with confidence. DFT often gives a metal weak moments, outside its 4f shells, that the real one lacks, so this one's may not be real."]}, "run_times": {"this_property": ["Our DFT code, r²SCAN single point with band energies, 2 runs (5 atoms, 1,372 k-points, spin-polarised): 12 s (bands at 56 k-points) and 13 s (bands at 110 k-points) on 4 vCPUs (AMD EPYC).", "Our DFT code, r²SCAN single point with band energies (5 atoms, 1,372 k-points, bands at 320 k-points, spin-polarised): 11 s on 16 vCPUs (AMD EPYC).", "BoltzTraP2, band interpolation and Boltzmann transport, 2 runs (5 atoms, 12 bands): 9 s (56 irreducible k-points) and 14 s (110 irreducible k-points) on 4 vCPUs (AMD EPYC).", "Together these used 6.1 vCPU-minutes."]}}